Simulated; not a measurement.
{"material": "Hf₂Au on 3C-SiC(110)", "family": "contacts to silicon carbide", "design": {"semiconductor": "3C-SiC", "face": "(110)", "contact": "Hf2Au"}, "name": "Hf₂Au on 3C-SiC(110)", "semiconductor": "3C-SiC", "semiconductor_face": "(110)", "contact": "Hf2Au", "contact_structure": "relaxed from COD 1510176", "contact_space_group": "I4/mmm", "spin": "none, so any magnetic order is left out", "terminating_element": null, "segregated_element": null, "method": "Periodic cells of alternating semiconductor and contact, each with two interfaces and its own orientation of the contact, which takes the strain. The learned potential PET-MAD chose each cell's endings and arrangement. Our DFT code then relaxed all but the semiconductor's middle in r²SCAN (PAW, 480 eV). A barrier joins r²SCAN's Fermi level to the bulk's HSE06 band edges through the electrostatic potential in that middle, with spin–orbit coupling in the valence edge. It and the interface energy are means of the cell's two interfaces. The interface energy is against the bulk semiconductor and the strained contact, whose strain energy is the learned potential's, at the chemical potentials given, which are in the middle of any range that is left free, and against the pure element for any added atoms. That with no reservoir has each cell at the potentials that favour it least, of those that the two crystals allow. A relaxation has settled once its forces are under 0.12 eV/Å and the next step promises under 0.03 eV, or once they are under 0.35 eV/Å and two steps have gained under 0.03 eV.", "check_against_measurements": {"summary": "This method failed its comparison with measurements on such contacts. Against 8 published barriers of cleanly laid or reacted contacts on bare 6H-SiC, it was 0.39 eV off (root mean square), and 0.18 eV too high on average. Seven more, on oxygen-covered 3C-SiC, were 0.71 eV too low. Over all 15, the difference between two contacts was 0.51 eV off, which is worse than the 0.41 eV of predicting none, and had the right sign in only 12 of 23 pairs that differ by 0.2 eV or more. Most compounds, and interface energies, are unchecked. The calculated gaps are 0.11 to 0.14 eV under the measured ones in Hara's thesis (Kyoto University). So these values are this method's, and aren't known to be a real contact's.", "properties": {}}, "notes": ["with one cell, the barrier is that of the arrangement found, and another search could give a different one", "every interface is clean and at 0 K; the search lets the outer 3 to 4 Å of each crystal mix, which for a reactive metal can take up most or all of the contact, as that may be only 11 Å thick", "the search is short and can miss the lowest arrangement, and the barriers have no image lowering or band bending", "the k-mesh is shifted to leave out the zone's centre, so states at a band's very edge aren't sampled; a negative barrier means that the Fermi level lies in the band, and its size is rough", "VASP supplied the band edges' small steps from the k-mesh to the true extrema, and the spin–orbit shift"], "electron_barrier_eV": 0.64, "hole_barrier_eV": 1.58, "hse06_band_gap_eV": 2.22, "interface_energy_J_per_m2": 1.63, "interface_energy_with_no_reservoir_J_per_m2": 1.8, "values_are": "means over the cells", "cells_without_a_result": 0, "barrier_standard_error_eV": 0.27, "barrier_standard_error_is": "from the 0.27 eV by which such a contact's cells usually scatter", "chemical_potentials_against_the_elements_eV": {"Si": -0.36, "C": -0.36, "Hf": -0.35, "Au": -0.69}, "cells": [{"contact_face": "(001)", "contact_strains_percent": [6.6, 0.5], "area_angstrom2": 67.0, "formula": "C65Au18Hf36Si61", "electron_barrier_eV": 0.64, "hole_barrier_eV": 1.58, "interface_energy_J_per_m2": 1.63, "k_mesh": [4, 4, 1], "largest_force_eV_per_angstrom": 0.104, "relaxation_settled": true, "thickest_mixed_layer_angstrom": 0.0, "contact_atoms": 54, "contact_atoms_over_3.6_angstrom_from_the_semiconductors": 38, "structure_from_the_learned_potential": {"lattice_angstrom": [[-6.157, 4.354, 0.0], [-3.079, -8.707, 0.0], [0.987, -5.959, 36.197]], "species": ["Au", "Au", "Au", "Au", "Au", "Au", "Hf", "Hf", "Hf", "Hf", "Hf", "Hf", "C", "C", "C", "C", "Si", "Si", "C", "Si", "Si", "Si", "C", "Si", "Si", "C", "Si", "C", "Si", "C", "C", "C", "Si", "C", "C", "C", "Si", "C", "Si", "Si", "Si", "Si", "C", "Si", "C", "Si", "C", "Si", "C", "Si", "C", "Si", "C", "Si", "C", "Si", "C", "Si", "C", "Si", "C", "Si", "C", "Si", "C", "Si", "C", "Si", "C", "Si", "C", "Si", "C", "Si", "C", "Si", "C", "Si", "C", "Si", "C", "Si", "C", "Si", "C", "Si", "C", "Si", "C", "Si", "C", "Si", "C", "Si", "C", "Si", "C", "Si", "C", "Si", "C", "Si", "C", "Si", "C", "Si", "C", "Si", "C", "Si", "C", "Si", "C", "Si", "C", "Si", "C", "Si", "C", "Si", "C", "C", "Si", "Si", "C", "C", "Si", "Si", "C", "C", "Si", "Si", "Si", "C", "C", "C", "C", "C", "Hf", "Hf", "Hf", "Hf", "Hf", "Hf", "Au", "Au", "Au", "Au", "Au", "Au", "Hf", "Hf", "Hf", "Hf", "Hf", "Hf", "Hf", "Hf", "Hf", "Hf", "Hf", "Hf", "Au", "Au", "Au", "Au", "Au", "Au", "Hf", "Hf", "Hf", "Hf", "Hf", "Hf", "Hf", "Hf", "Hf", "Hf", "Hf", "Hf"], "cartesian_positions_angstrom": [[-5.359, -1.104, -13.897], [-2.183, 0.508, -13.522], [-4.094, -3.777, -13.641], [-2.496, -6.911, -13.46], [-7.07, -5.221, -13.246], [-6.758, 2.449, -13.059], [-7.741, -0.042, -12.149], [-4.658, 0.842, -12.057], [-6.32, -2.717, -11.785], [-4.582, -5.94, -11.76], [-3.104, -2.032, -11.456], [-6.131, 4.176, -10.549], [-4.584, -7.439, -10.097], [-4.62, -3.199, -10.054], [-1.648, -3.295, -10.053], [-7.544, -3.297, -10.038], [-3.03, 0.215, -9.99], [-6.204, 0.047, -9.954], [-4.667, 1.204, -9.968], [-3.146, -4.427, -9.941], [-6.074, -4.427, -9.866], [-7.681, -2.222, -8.515], [-3.085, -1.071, -8.537], [-1.546, -2.18, -8.522], [-4.634, -2.147, -8.484], [-6.179, 3.254, -8.519], [-4.58, -6.555, -8.467], [-6.171, -1.084, -8.453], [-4.645, 2.202, -8.435], [-3.06, -5.479, -8.406], [-6.129, -5.493, -8.368], [-4.61, -3.25, -6.942], [-3.082, -8.729, -6.972], [-1.546, -3.254, -6.95], [-7.696, -3.278, -6.943], [-1.535, 1.066, -6.935], [-3.081, 0.002, -6.941], [-4.621, 1.085, -6.92], [-6.166, 0.008, -6.915], [-3.071, -4.35, -6.91], [-6.149, -4.344, -6.889], [-4.617, -2.172, -5.389], [-6.151, -5.447, -5.374], [-4.618, 2.177, -5.381], [-6.164, -1.09, -5.389], [-1.536, -2.172, -5.396], [-3.08, -5.443, -5.384], [-4.615, -6.539, -5.39], [-3.079, -1.087, -5.401], [-7.702, -2.184, -5.395], [-6.154, 3.267, -5.4], [-3.079, 0.0, -3.848], [-4.618, -3.265, -3.848], [-6.157, -4.354, -3.848], [-4.618, 1.088, -3.848], [0.0, 0.0, -3.848], [-1.539, -3.265, -3.848], [-3.079, -4.354, -3.848], [-1.539, 1.088, -3.848], [-6.157, 0.0, -3.848], [-7.696, -3.265, -3.848], [-4.618, -6.531, -2.309], [-3.079, -1.088, -2.309], [-4.618, -2.177, -2.309], [-6.157, -5.442, -2.309], [-7.696, -2.177, -2.309], [-6.157, 3.265, -2.309], [-1.539, -2.177, -2.309], [-3.079, -5.442, -2.309], [-4.618, 2.177, -2.309], [-6.157, -1.088, -2.309], [-3.079, -4.354, -0.77], [-1.539, 1.088, -0.77], [-3.079, 0.0, -0.77], [-4.618, -3.265, -0.77], [-6.157, 0.0, -0.77], [-7.696, -3.265, -0.77], [0.0, 0.0, -0.77], [-1.539, -3.265, -0.77], [-6.157, -4.354, -0.77], [-4.618, 1.088, -0.77], [-1.539, -2.177, 0.77], [-3.079, -5.442, 0.77], [-4.618, -6.531, 0.77], [-3.079, -1.088, 0.77], [-4.618, 2.177, 0.77], [-6.157, -1.088, 0.77], [-7.696, -2.177, 0.77], [-6.157, 3.265, 0.77], [-4.618, -2.177, 0.77], [-6.157, -5.442, 0.77], [0.0, 0.0, 2.309], [-1.539, -3.265, 2.309], [-3.079, -4.354, 2.309], [-1.539, 1.088, 2.309], [-6.157, -4.354, 2.309], [-4.618, 1.088, 2.309], [-6.157, 0.0, 2.309], [-7.696, -3.265, 2.309], [-3.079, 0.0, 2.309], [-4.618, -3.265, 2.309], [-7.696, -2.177, 3.848], [-6.157, 3.265, 3.848], [-1.539, -2.177, 3.848], [-3.079, -5.442, 3.848], [-4.618, -2.177, 3.848], [-6.157, -5.442, 3.848], [-4.618, 2.177, 3.848], [-6.157, -1.088, 3.848], [-4.618, -6.531, 3.848], [-3.079, -1.088, 3.848], [-6.157, 0.034, 5.319], [-7.688, -3.265, 5.4], [0.006, 0.01, 5.392], [-1.551, -3.281, 5.377], [-3.074, -0.002, 5.413], [-4.627, -3.299, 5.392], [-6.161, -4.372, 5.397], [-4.606, 1.097, 5.398], [-3.087, -4.389, 5.447], [-1.54, 1.086, 5.404], [-6.176, -1.075, 6.796], [-1.508, -2.127, 6.869], [-4.624, -2.148, 6.869], [-3.09, -1.128, 6.869], [-6.136, 3.29, 6.884], [-4.656, 2.198, 6.936], [-7.706, -2.165, 6.948], [-6.129, -5.482, 6.974], [-3.095, -5.471, 7.021], [-4.597, -6.628, 7.021], [-6.249, 0.098, 8.194], [-6.023, -4.257, 8.445], [-1.578, -3.049, 8.524], [-4.875, 1.29, 8.566], [-7.499, -3.074, 8.564], [-4.594, -2.97, 8.567], [-1.628, 0.982, 8.592], [-9.092, -4.456, 8.899], [-3.118, -4.517, 9.062], [-3.007, -1.245, 9.051], [-3.141, 1.961, 9.658], [-6.182, -2.116, 10.026], [-6.338, 1.15, 10.389], [-4.161, -0.085, 11.498], [-5.744, -4.388, 11.531], [-5.953, 3.453, 11.688], [-7.861, -0.905, 11.763], [-2.934, -2.667, 11.776], [-4.29, -6.928, 11.86], [-5.264, -1.911, 13.424], [-3.768, -4.763, 13.547], [-8.138, -3.286, 13.377], [-3.712, 2.363, 13.309], [-2.066, -0.479, 13.366], [-6.74, 1.007, 13.532], [-7.532, -1.169, 15.399], [-6.027, -4.088, 15.418], [-4.459, -7.043, 15.337], [-5.926, 3.22, 15.343], [-4.394, 0.263, 15.361], [-2.903, -2.56, 15.409], [-3.719, -4.859, 17.014], [-8.364, -3.334, 17.186], [-3.62, 2.425, 17.166], [-2.059, -0.395, 17.284], [-6.698, 1.052, 17.092], [-5.259, -1.871, 17.198], [-7.538, -1.157, 18.936], [-5.964, -4.096, 18.924], [-4.388, -6.94, 19.044], [-5.954, 3.202, 18.996], [-4.464, 0.317, 18.912], [-2.902, -2.675, 18.839], [-3.646, -4.683, 20.921], [-8.11, -3.328, 20.993], [-3.664, 2.448, 20.904], [-2.256, -0.544, 20.808], [-6.802, 1.016, 20.898], [-5.174, -1.89, 20.799]]}, "structure_relaxed_in_r2scan": {"lattice_angstrom": [[-6.157, 4.354, 0.0], [-3.079, -8.707, 0.0], [0.832, -6.077, 36.364]], "species": ["Au", "Au", "Au", "Au", "Au", "Au", "Hf", "Hf", "Hf", "Hf", "Hf", "Hf", "C", "C", "C", "C", "Si", "Si", "C", "Si", "Si", "Si", "C", "Si", "Si", "C", "Si", "C", "Si", "C", "C", "C", "Si", "C", "C", "C", "Si", "C", "Si", "Si", "Si", "Si", "C", "Si", "C", "Si", "C", "Si", "C", "Si", "C", "Si", "C", "Si", "C", "Si", "C", "Si", "C", "Si", "C", "Si", "C", "Si", "C", "Si", "C", "Si", "C", "Si", "C", "Si", "C", "Si", "C", "Si", "C", "Si", "C", "Si", "C", "Si", "C", "Si", "C", "Si", "C", "Si", "C", "Si", "C", "Si", "C", "Si", "C", "Si", "C", "Si", "C", "Si", "C", "Si", "C", "Si", "C", "Si", "C", "Si", "C", "Si", "C", "Si", "C", "Si", "C", "Si", "C", "Si", "C", "Si", "C", "C", "Si", "Si", "C", "C", "Si", "Si", "C", "C", "Si", "Si", "Si", "C", "C", "C", "C", "C", "Hf", "Hf", "Hf", "Hf", "Hf", "Hf", "Au", "Au", "Au", "Au", "Au", "Au", "Hf", "Hf", "Hf", "Hf", "Hf", "Hf", "Hf", "Hf", "Hf", "Hf", "Hf", "Hf", "Au", "Au", "Au", "Au", "Au", "Au", "Hf", "Hf", "Hf", "Hf", "Hf", "Hf", "Hf", "Hf", "Hf", "Hf", "Hf", "Hf"], "cartesian_positions_angstrom": [[-5.188, -1.098, -13.781], [-2.267, 0.571, -13.695], [-4.045, -3.808, -13.634], [-2.379, -6.748, -13.681], [-6.773, -5.343, -13.564], [-6.671, 2.676, -12.942], [-7.604, 0.147, -12.259], [-4.631, 1.03, -12.036], [-6.454, -2.722, -11.78], [-4.501, -6.039, -11.791], [-3.211, -2.073, -11.417], [-6.144, 4.13, -10.479], [-4.609, -7.471, -10.101], [-4.622, -3.16, -10.057], [-1.659, -3.269, -10.074], [-7.545, -3.347, -10.045], [-3.052, 0.169, -9.982], [-6.228, 0.033, -9.988], [-4.675, 1.183, -9.944], [-3.149, -4.462, -10.007], [-6.0, -4.496, -9.943], [-7.684, -2.233, -8.519], [-3.083, -1.053, -8.485], [-1.559, -2.179, -8.508], [-4.631, -2.13, -8.487], [-6.184, 3.241, -8.472], [-4.585, -6.561, -8.462], [-6.18, -1.081, -8.47], [-4.64, 2.202, -8.419], [-3.064, -5.479, -8.433], [-6.128, -5.49, -8.39], [-4.611, -3.252, -6.951], [-3.083, -8.721, -6.95], [-1.553, -3.258, -6.945], [-7.694, -3.28, -6.943], [-1.533, 1.072, -6.922], [-3.081, 0.013, -6.918], [-4.624, 1.089, -6.905], [-6.17, 0.008, -6.925], [-3.072, -4.358, -6.925], [-6.148, -4.35, -6.909], [-4.618, -2.175, -5.394], [-6.152, -5.441, -5.378], [-4.619, 2.182, -5.376], [-6.164, -1.09, -5.393], [-1.539, -2.173, -5.394], [-3.079, -5.442, -5.385], [-4.615, -6.533, -5.388], [-3.08, -1.089, -5.391], [-7.702, -2.184, -5.399], [-6.156, 3.266, -5.39], [-3.079, 0.0, -3.848], [-4.618, -3.265, -3.848], [-6.157, -4.354, -3.848], [-4.618, 1.088, -3.848], [0.0, 0.0, -3.848], [-1.539, -3.265, -3.848], [-3.079, -4.354, -3.848], [-1.539, 1.088, -3.848], [-6.157, 0.0, -3.848], [-7.696, -3.265, -3.848], [-4.618, -6.531, -2.309], [-3.079, -1.088, -2.309], [-4.618, -2.177, -2.309], [-6.157, -5.442, -2.309], [-7.696, -2.177, -2.309], [-6.157, 3.265, -2.309], [-1.539, -2.177, -2.309], [-3.079, -5.442, -2.309], [-4.618, 2.177, -2.309], [-6.157, -1.088, -2.309], [-3.079, -4.354, -0.77], [-1.539, 1.088, -0.77], [-3.079, 0.0, -0.77], [-4.618, -3.265, -0.77], [-6.157, 0.0, -0.77], [-7.696, -3.265, -0.77], [0.0, 0.0, -0.77], [-1.539, -3.265, -0.77], [-6.157, -4.354, -0.77], [-4.618, 1.088, -0.77], [-1.539, -2.177, 0.77], [-3.079, -5.442, 0.77], [-4.618, -6.531, 0.77], [-3.079, -1.088, 0.77], [-4.618, 2.177, 0.77], [-6.157, -1.088, 0.77], [-7.696, -2.177, 0.77], [-6.157, 3.265, 0.77], [-4.618, -2.177, 0.77], [-6.157, -5.442, 0.77], [0.0, 0.0, 2.309], [-1.539, -3.265, 2.309], [-3.079, -4.354, 2.309], [-1.539, 1.088, 2.309], [-6.157, -4.354, 2.309], [-4.618, 1.088, 2.309], [-6.157, 0.0, 2.309], [-7.696, -3.265, 2.309], [-3.079, 0.0, 2.309], [-4.618, -3.265, 2.309], [-7.696, -2.177, 3.848], [-6.157, 3.265, 3.848], [-1.539, -2.177, 3.848], [-3.079, -5.442, 3.848], [-4.618, -2.177, 3.848], [-6.157, -5.442, 3.848], [-4.618, 2.177, 3.848], [-6.157, -1.088, 3.848], [-4.618, -6.531, 3.848], [-3.079, -1.088, 3.848], [-6.145, 0.027, 5.323], [-7.698, -3.268, 5.386], [-0.006, 0.002, 5.408], [-1.53, -3.272, 5.374], [-3.077, -0.014, 5.446], [-4.62, -3.292, 5.38], [-6.17, -4.353, 5.361], [-4.607, 1.096, 5.416], [-3.066, -4.362, 5.415], [-1.547, 1.08, 5.412], [-6.156, -1.099, 6.795], [-1.502, -2.164, 6.895], [-4.623, -2.183, 6.874], [-3.08, -1.147, 6.957], [-6.171, 3.306, 6.944], [-4.658, 2.218, 6.962], [-7.708, -2.167, 6.915], [-6.15, -5.44, 6.88], [-3.061, -5.435, 6.938], [-4.589, -6.522, 6.949], [-6.196, 0.043, 8.197], [-6.089, -4.353, 8.406], [-1.561, -3.18, 8.533], [-4.865, 1.316, 8.616], [-7.524, -3.089, 8.545], [-4.634, -3.1, 8.57], [-1.386, 1.542, 8.699], [-9.199, -4.334, 8.955], [-3.296, -4.904, 9.104], [-3.063, -1.707, 9.108], [-3.176, 1.981, 9.752], [-6.194, -2.224, 10.06], [-6.382, 1.058, 10.364], [-4.172, -0.177, 11.505], [-5.895, -4.369, 11.8], [-6.126, 3.34, 11.741], [-7.91, -1.0, 11.736], [-3.002, -2.768, 11.867], [-4.467, -7.038, 11.98], [-5.307, -1.958, 13.434], [-3.783, -4.882, 13.571], [-8.248, -3.393, 13.392], [-3.852, 2.258, 13.358], [-2.184, -0.582, 13.444], [-6.842, 0.902, 13.54], [-7.593, -1.268, 15.473], [-6.101, -4.202, 15.419], [-4.535, -7.116, 15.416], [-6.036, 3.108, 15.424], [-4.5, 0.184, 15.445], [-2.979, -2.684, 15.465], [-3.791, -4.919, 17.128], [-8.345, -3.45, 17.227], [-3.737, 2.34, 17.291], [-2.198, -0.485, 17.306], [-6.802, 0.93, 17.252], [-5.311, -1.992, 17.222], [-7.616, -1.271, 19.076], [-6.027, -4.161, 18.997], [-4.462, -7.055, 19.089], [-6.042, 3.118, 19.043], [-4.543, 0.182, 19.042], [-3.0, -2.739, 18.986], [-3.777, -4.846, 21.031], [-8.221, -3.479, 21.102], [-3.724, 2.37, 20.971], [-2.267, -0.57, 20.957], [-6.86, 0.941, 20.969], [-5.275, -2.001, 21.02]]}}], "notes_on_the_results": {"notes": ["the search could add or remove atoms at the chemical potentials given, as if from a reservoir, and the interface energy includes what that gained; had the two crystals been their only source, with pure elements left over, the same cells would give 1.80 J/m², or less if those elements reacted in turn"]}, "run_times": ["structure search with the learned potential PET-MAD (180 atoms): 1,263 s on 16 vCPUs (AMD EPYC).", "r²SCAN relaxation in our DFT code (180 atoms): 1,141 s on 16 vCPUs (AMD EPYC).", "r²SCAN single point in our DFT code (180 atoms): 1,858 s on 16 vCPUs (AMD EPYC)."]}